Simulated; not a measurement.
{"material": "amorphous B₆₂N₁₄Si₁₃H₁₁ at 2.615 g/cm³", "family": "covalent amorphous films", "design": {"base": "B", "second": "Si", "second_percent": 13, "third": "H", "third_percent": 11, "fourth": "N", "fourth_percent": 14, "packing": 103}, "nominal_atomic_percent": {"B": 62.0, "H": 11.0, "N": 14.0, "Si": 13.0}, "method": "One cell of this glass, which learned potentials quenched from the melt and DFT then relaxed. One cell's values scatter about the glass's. Springs hindered gas molecules from forming while it was hot, and where there is Si they also hinder any O from bonding to C or H. The density is an input. So fast a quench leaves far more dangling bonds than a real film has, and the composition may really crystallise or unmix. VASP then calculated the cells in r²SCAN+rVV10 at one k-point, without spin. A cell counts as relaxed if no force is over 0.15 eV/Å. A learned potential proposes how the ions follow a strain or a field, and directions in which it slides are pinned. That can leave one cell's modulus a fifth too high. The moduli are Voigt's averages, an upper bound. Neighbours are counted within 0.4 Å of the sum of their covalent radii but not across four-membered rings, and their means are over the atoms other than hydrogen. The mean bond length averages each kind of bond's median, and leaves out bonds to hydrogen. The formation energy is from the elements' crystals and molecules, whose runs had their own cutoff and k-meshes, with no correction. The electrons' responses are plain r²SCAN's. The spectrum is of independent electrons on a finer mesh, with the empty bands raised by HSE06's shift. The index is at 633 nm, from ε∞ in a finite field, with that spectrum's dispersion. A defect's absorption can pull a cell's index below √ε∞.", "check_against_measurements": {"summary": "Against measurements on deposited films, at their measured densities, this method's mean error, and its root-mean-square error in a change, were: Young's modulus 15% high and 31% (9 cases, and 4 with no value); index 31% high and 76% (10 cases, and 7 with no value); dielectric constant κ 4% low and 23% (13 cases, and 1 with no value). Over amorphous materials of all sorts, they were 1% high and 2% for 50 bond lengths, and 1% high and 13% for 53 coordination numbers. The index did no better than predicting no change. No formation energy or thermal conductivity was compared.", "properties": {"Young's modulus": {"bar": "missed, with an error in a change of 31%, against a bar of 22% and 143% for predicting no change", "least_change_taken_as_resolved": "37%"}, "dielectric constant κ": {"bar": "missed, with an error in a change of 23%, against a bar of 15% and 40% for predicting no change", "least_change_taken_as_resolved": "27%"}, "mean bond length": {"bar": "missed, with an error in a change of 2.7% among films, against a bar of 2% and 22% for predicting no change", "least_change_taken_as_resolved": "4%"}, "mean coordination number": {"bar": "missed, with an error in a change of 13% (15% among films), against a bar of 10% and 69% for predicting no change", "least_change_taken_as_resolved": "17%"}}, "failed": {"refractive index": "an error in a change of 76%, against a bar of 3.5% and 18% for predicting no change"}}, "atoms_in_the_cell": {"B": 67, "H": 12, "N": 15, "Si": 14}, "density_g_per_cm3": 2.615, "youngs_modulus_gpa": 303.751, "mean_coordination": 5.125, "mean_bond_length_angstrom": 1.79, "formation_energy_ev_per_atom": 0.003, "pressure_gpa": 5.411, "bulk_modulus_gpa": 172.836, "shear_modulus_gpa": 125.82, "hse06_gap_between_levels_at_gamma_ev": 0.679, "failures": ["It gave no response to a field. Its Born charges missed their sum rule by over 0.1 e an atom, as a stalled run's can, and it is left out."], "structure_from_the_learned_potential": {"cubic_cell_side_angstrom": 9.475, "positions_angstrom": {"B": [[3.02, 1.292, 4.159], [0.552, 4.631, 6.851], [1.535, 6.721, 8.65], [8.655, 8.89, 4.201], [8.819, 2.504, 9.044], [6.395, 3.299, 8.315], [0.751, 0.775, 6.447], [8.445, 0.217, 1.17], [2.844, 2.539, 7.93], [2.522, 7.952, 0.086], [0.414, 9.435, 8.015], [3.886, 0.761, 1.286], [3.748, 0.96, 5.805], [2.887, 1.54, 0.15], [0.702, 6.483, 7.114], [8.708, 5.752, 7.497], [0.892, 2.282, 0.819], [6.752, 0.812, 1.185], [0.568, 3.597, 9.259], [4.481, 0.611, 9.127], [7.192, 9.177, 9.34], [3.016, 0.7, 8.147], [7.986, 0.961, 3.979], [0.053, 4.377, 5.164], [5.473, 0.067, 1.942], [4.248, 7.706, 3.731], [2.36, 1.371, 6.707], [3.893, 8.589, 8.525], [5.343, 7.847, 2.318], [6.135, 1.894, 7.282], [7.309, 0.634, 7.684], [6.6, 2.516, 0.896], [0.744, 7.206, 5.5], [8.402, 4.225, 6.716], [1.654, 6.529, 4.227], [1.205, 2.73, 2.492], [0.749, 8.907, 5.222], [1.589, 3.75, 7.936], [6.081, 1.092, 8.951], [0.02, 3.122, 7.63], [0.148, 0.878, 4.683], [1.383, 1.789, 3.836], [8.938, 1.393, 7.675], [7.861, 1.534, 2.362], [5.268, 4.744, 0.757], [4.173, 8.629, 0.832], [1.46, 4.806, 4.013], [2.036, 5.414, 7.592], [2.213, 3.153, 0.009], [6.89, 3.491, 6.567], [0.133, 0.905, 9.414], [1.767, 0.117, 3.929], [1.471, 6.494, 0.896], [1.085, 8.343, 6.815], [5.875, 3.848, 2.905], [5.656, 7.234, 7.529], [5.416, 9.041, 3.604], [9.372, 7.13, 0.008], [6.874, 9.167, 4.549], [3.731, 9.257, 4.43], [1.762, 0.193, 9.29], [2.473, 9.244, 1.384], [8.861, 8.761, 9.197], [2.423, 7.559, 3.196], [0.097, 5.909, 4.345], [2.24, 8.537, 8.001], [6.435, 6.392, 2.273]], "H": [[8.126, 7.835, 6.584], [3.888, 2.934, 7.57], [4.501, 7.852, 7.597], [8.47, 4.673, 1.914], [9.033, 1.202, 1.918], [8.199, 2.685, 2.22], [3.867, 9.071, 5.726], [4.397, 3.671, 8.691], [8.894, 6.075, 3.393], [0.218, 4.629, 0.287], [9.016, 3.435, 4.644], [7.495, 6.925, 2.527]], "N": [[8.282, 6.183, 8.877], [5.554, 2.752, 3.889], [3.993, 5.322, 1.305], [3.314, 5.497, 6.851], [0.212, 6.921, 1.452], [7.513, 3.254, 9.396], [5.664, 3.459, 1.528], [1.688, 8.81, 2.62], [5.073, 1.709, 6.135], [1.624, 4.1, 2.721], [5.661, 4.436, 6.014], [5.227, 4.281, 8.708], [4.553, 6.605, 4.7], [6.236, 5.169, 3.257], [6.405, 5.793, 0.866]], "Si": [[4.511, 3.22, 5.31], [3.642, 6.894, 1.783], [2.389, 4.692, 1.235], [6.088, 5.781, 4.833], [4.539, 1.489, 3.004], [2.185, 2.877, 5.31], [6.797, 8.588, 6.471], [9.362, 8.316, 2.395], [6.733, 7.183, 9.166], [7.934, 4.902, 0.587], [8.161, 6.368, 5.724], [3.103, 5.951, 5.259], [6.707, 1.87, 5.169], [4.937, 5.426, 7.35]]}}, "structure_relaxed_by_dft": {"cubic_cell_side_angstrom": 9.475, "positions_angstrom": {"B": [[3.024, 1.287, 4.083], [0.657, 4.518, 6.726], [1.542, 6.72, 8.705], [8.605, 8.897, 4.163], [8.851, 2.482, 9.04], [6.403, 3.288, 8.306], [0.718, 0.847, 6.471], [8.475, 0.219, 1.16], [2.864, 2.53, 7.919], [2.544, 7.948, 0.071], [0.427, 9.42, 7.973], [3.9, 0.751, 1.274], [3.71, 0.973, 5.791], [2.886, 1.514, 0.163], [0.724, 6.459, 7.164], [8.773, 5.695, 7.567], [0.946, 2.266, 0.795], [6.769, 0.817, 1.158], [0.61, 3.596, 9.266], [4.5, 0.593, 9.127], [7.234, 9.12, 9.336], [3.016, 0.698, 8.13], [7.988, 0.998, 3.982], [9.463, 4.429, 5.107], [5.505, 0.078, 1.931], [4.233, 7.747, 3.713], [2.35, 1.344, 6.743], [3.908, 8.589, 8.485], [5.27, 7.848, 2.219], [6.115, 1.895, 7.319], [7.306, 0.64, 7.627], [6.653, 2.516, 0.934], [0.773, 7.191, 5.567], [8.383, 4.302, 6.622], [1.652, 6.56, 4.218], [1.198, 2.707, 2.484], [0.762, 8.923, 5.256], [1.643, 3.769, 7.942], [6.106, 1.077, 8.939], [0.042, 3.179, 7.65], [0.099, 0.867, 4.691], [1.364, 1.794, 3.858], [8.915, 1.407, 7.617], [7.879, 1.528, 2.342], [5.281, 4.736, 0.753], [4.167, 8.604, 0.802], [1.315, 4.897, 3.909], [2.049, 5.387, 7.647], [2.253, 3.143, 0.028], [6.892, 3.468, 6.555], [0.111, 0.879, 9.381], [1.752, 0.115, 3.944], [1.444, 6.435, 0.952], [1.06, 8.305, 6.851], [5.883, 3.858, 2.903], [5.727, 7.215, 7.487], [5.423, 9.027, 3.559], [9.431, 7.12, 0.042], [6.854, 9.104, 4.514], [3.638, 9.231, 4.403], [1.726, 0.215, 9.299], [2.44, 9.284, 1.364], [8.898, 8.724, 9.204], [2.435, 7.691, 3.292], [0.056, 6.035, 4.377], [2.214, 8.516, 8.008], [6.371, 6.425, 2.254]], "H": [[8.111, 7.715, 6.607], [3.945, 2.877, 7.618], [4.543, 7.913, 7.548], [8.465, 4.622, 1.984], [9.045, 1.158, 1.933], [8.211, 2.692, 2.215], [3.796, 9.071, 5.712], [4.402, 3.693, 8.674], [8.788, 6.258, 3.485], [0.288, 4.61, 0.354], [9.004, 3.49, 4.529], [7.428, 6.976, 2.504]], "N": [[8.327, 6.121, 8.92], [5.562, 2.754, 3.875], [4.012, 5.322, 1.291], [3.314, 5.569, 6.894], [0.197, 6.883, 1.516], [7.531, 3.25, 9.405], [5.68, 3.448, 1.532], [1.661, 8.85, 2.587], [5.059, 1.696, 6.126], [1.611, 4.104, 2.732], [5.631, 4.426, 6.005], [5.242, 4.293, 8.702], [4.534, 6.654, 4.702], [6.192, 5.191, 3.26], [6.409, 5.785, 0.857]], "Si": [[4.536, 3.188, 5.29], [3.572, 6.866, 1.792], [2.419, 4.685, 1.249], [6.042, 5.784, 4.836], [4.596, 1.476, 3.003], [2.252, 2.744, 5.361], [6.823, 8.595, 6.433], [9.329, 8.33, 2.386], [6.76, 7.157, 9.158], [7.937, 4.887, 0.653], [8.14, 6.286, 5.738], [3.069, 6.164, 5.363], [6.737, 1.816, 5.236], [4.953, 5.434, 7.346]]}}, "run_times": ["melt and quenches on learned NEPs in LAMMPS, and an anneal on PET-MAD-S 1.6, 6 runs (106 to 108 atoms): 8,057 to 8,450 s each on 4 vCPUs (AMD EPYC).", "r²SCAN+rVV10 relaxation in VASP, 6 runs (106 to 108 atoms): 314 to 1,270 s each on 16 vCPUs (AMD EPYC, Intel Xeon).", "r²SCAN response to a field in VASP, 3 runs (108 atoms): 873 to 2,275 s each on 16 vCPUs (AMD EPYC).", "r²SCAN+rVV10 force constants in VASP, 2 runs (108 atoms): 505 to 650 s each on 16 vCPUs (AMD EPYC).", "r²SCAN+rVV10 elastic constants in VASP, 6 runs (106 to 108 atoms): 386 to 1,321 s each on 16 vCPUs (AMD EPYC, Intel Xeon).", "HSE06 levels in VASP, 4 runs (108 atoms): 62 to 71 s each on 16 vCPUs (AMD EPYC).", "r²SCAN optical spectrum in VASP, 4 runs (108 atoms): 221 to 302 s each on 16 vCPUs (AMD EPYC).", "a step, with no result: 2,002 s on 16 vCPUs (Intel Xeon).", "r²SCAN response to a field in VASP, with no result: 2,523 s on 16 vCPUs (AMD EPYC)."]}